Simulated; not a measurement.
{"title": "On β-PbF₂(111), SiHCl(CH₃)₂ hands one Cl to one Pb atom, and leaves with one of the surface's halogen atoms", "sort": "barrier of a ligand exchange", "process": "A model of a step in thermal atomic layer etching. Materials and reagents are varied systematically, so this pair needn't be a known or workable etch.", "equation": "F* + SiHCl(CH₃)₂ → Cl* + SiHF(CH₃)₂", "notation": "A star marks what is bound to the surface. Each gas is the one written molecule, though some would condense or form dimers, as those of Al and Ga do strongly.", "surface": "β-PbF₂(111). The reacting atom is one of the top Pb atoms, chosen for its low coordination. It starts with 7 F as neighbours, of which no F is terminal. Only paths that hand the ligand to that atom were searched.", "series": [{"series": "On fluorides and fluorinated surfaces, SiHCl(CH₃)₂ hands one Cl to a metal atom, and leaves with one of the surface's halogen atoms", "what_changes": "the surface", "here": "β-PbF₂(111)"}, {"series": "On the (111) face of a fluorite difluoride, SiHCl(CH₃)₂ hands one Cl to a metal atom, and leaves with one of the surface's halogen atoms", "what_changes": "the compound", "here": "PbF₂"}, {"series": "On β-PbF₂(111), a reagent hands one Cl to one Pb atom, and leaves with one of the surface's halogen atoms", "what_changes": "the reagent", "here": "SiHCl(CH₃)₂"}, {"series": "On β-PbF₂(111), a compound of Si hands one Cl to one Pb atom, and leaves with one of the surface's halogen atoms", "what_changes": "the ligands that stay", "here": "SiHCl(CH₃)₂"}], "method": {"slab": "The slab was cut from the crystal, at r²SCAN+rVV10's lattice, as a stoichiometric and nonpolar one whose ending the learned potential PET-MAD chose. Both its sides were relaxed in r²SCAN+rVV10 before its lowest atoms were held. For this record DFT relaxed all but the 18 held atoms of the slab's 81 (Pb₂₇F₅₄), in a periodic cell of 12.50 by 12.50 Å at 60° (1.35 nm²) that is 25 Å high.", "dft": "Plane-wave PAW DFT, with a cutoff of 570 eV (around which the plane waves fade out), the Γ point alone, Gaussian smearing of 0.02 eV and a dipole correction. Each gas is one molecule in a box, at the same cutoff. Structures were converged on r²SCAN+rVV10's own forces, to 0.03 eV/Å unless a doubt says otherwise, by our optimiser, in which a learned potential only chooses the next point. Each energy is then a single point with a search for lower electronic states, magnetic ones included. The values in HSE06-D3(BJ), rev-vdW-DF2, RPBE and ωB97M-V are such single points on r²SCAN+rVV10's structures, and not those methods' own minima or saddles. RPBE has no dispersion term, so can put a state that dispersion binds, as it does a large adsorbed molecule, far too high.", "search": "Paths were searched with the potential PET-MAD (PET-MAD-S 1.6, learned from r²SCAN without spin), with D3(BJ) added. From 16 choices of reacting atoms it relaxed 224 poses with the bonds half made, tried to climb from 35 of them to saddles, and drove the bonds from 20 other starts, and found 12 paths, repeats included. The choices were of these sorts: Si goes to a bridging F of the same Pb atom; Si goes to a bridging F that isn't bonded to that Pb atom. 4 of the lowest paths were then tried in DFT. The record gives one that runs downhill from the gas if there is one, and otherwise the lowest, preferring those without side reactions. Each saddle has a negative curvature in DFT, and was followed down on both sides. A lower path, or another reaction altogether, may exist. Any barrier between the gas and the path's start wasn't searched for in DFT. Where a path's products lie above its saddle, it was ranked mostly by their energy in the potential. The potential also searched for deeper bound states, from about 30 starts in which the ligand had already passed.", "zero_point_terms": "They are harmonic, from the vibrations of 15 atoms at and around the reacting bonds, with all the others held.", "warnings": "The optimiser's points go through the program's interface for dynamics, which can warn of a trajectory's energy whenever the search jumps to an unrelated structure. A real change of electronic state at a given structure shows against its single point, and is then listed as a doubt."}, "known_errors": ["This sort missed our check against the temperatures at which chlorosilanes begin to exchange Cl for F on fluoride powders, which tests only an order. Over 14 cases, the path's highest point over the free reagent in r²SCAN+rVV10 put 16 of 22 like pairs (73%) in the measured order, where the mark was 75% and chance gives 50%. No other reagent or sort of surface was tested. Si(CH₃)₄, which doesn't react, lay above SiCl₄ on 5 of the 5 fluorides that have both values, where the mark was 5 of 6. No single step's measured barrier was found.", "A search with twice the effort and another seed led DFT to a highest saddle or a product over 0.1 eV lower in 8 of 28 repeated cases (by up to 1.19 eV), and to another sort of outcome in 3. On bare oxides alone, it found a lower one in 4 of 7. A finer k-mesh changed 14 cases' energies by 0.003 eV on average (0.4% of their mean size), and by at most 0.01.", "Molecules and crystals passed our check of the changes between like cases, against measured or tabulated enthalpies, which include the vibrations that these energies lack. r²SCAN+rVV10's mean errors, with their shares of the enthalpies' mean size, were 0.17 eV (5%) for 19 sublimations of halides, 0.10 eV (9%) for 13 gaseous dimers and adducts, 0.31 eV (33%) for 9 gas reactions that each exchange two to four F for Cl (half of it from InF₃ alone) and 0.33 eV (35%) for 4 reactions that form gaseous acetylacetonates. In the first two groups its values mostly lie above the enthalpies. On r²SCAN+rVV10's structures the four shares were 4, 8, 50 and 52% in HSE06-D3(BJ); 11, 10, 39 and 46% in rev-vdW-DF2; 43, 42, 41 and 53% in RPBE; 4, 5, 35 and 24% in ωB97M-V.", "Energies are electronic ones, extrapolated to no smearing, with no zero-point, thermal or entropy terms and no spin–orbit coupling. They hold for this slab and coverage, and the slab's size wasn't varied for this case."], "doubts": ["Some of these results are doubtful; see the notes after them."], "reacting_bonds": {"site_and_mechanism": "Si goes to a bridging F of the same Pb atom", "bonds_to_form": ["Cl84–Pb26", "Si82–F72"], "bonds_to_break": ["Si82–Cl84"], "bonds_free_to_break_or_stay": ["F72–Pb26"]}, "outcome": "One saddle was found on the path. Off this path, a larger rise is the leaving molecule's desorption (with any later settling of the surface), after the exchange, from the most strongly bound state that a separate search found.", "values": [{"quantity": "barrier", "definition": "The energy of the saddle less that of the adsorbed complex. The path itself starts 0.10 eV above the latter, and no barrier between those two was calculated.", "eV": {"r²SCAN+rVV10": 0.43, "HSE06-D3(BJ)": 0.4, "rev-vdW-DF2": 0.48, "RPBE": 0.56, "ωB97M-V": 0.49}, "agreement": "The slab's 4 methods with dispersion span 0.09 eV, or 21% of r²SCAN+rVV10's value.", "zero_point_term_to_add_eV": {"r²SCAN+rVV10": -0.01}}, {"quantity": "saddle's energy from the gas", "definition": "The energy of the saddle less that of the reactants apart. It's negative where the saddle lies below the gas's level.", "eV": {"r²SCAN+rVV10": -0.05, "HSE06-D3(BJ)": -0.14, "rev-vdW-DF2": 0.11, "RPBE": 0.84, "ωB97M-V": -0.01}, "agreement": "The slab's 4 methods with dispersion disagree on the sign, and span 0.25 eV. RPBE, without dispersion, has the opposite sign to r²SCAN+rVV10.", "zero_point_term_to_add_eV": {"r²SCAN+rVV10": 0.03}}, {"quantity": "reverse barrier", "definition": "The energy of the saddle less that of the path's end.", "eV": {"r²SCAN+rVV10": 1.17, "HSE06-D3(BJ)": 1.05, "rev-vdW-DF2": 0.97, "RPBE": 0.75, "ωB97M-V": 1.23}, "agreement": "The slab's 4 methods with dispersion span 0.26 eV, or 22% of r²SCAN+rVV10's value.", "zero_point_term_to_add_eV": {"r²SCAN+rVV10": -0.01}}, {"quantity": "largest rise", "definition": "Each method's own largest rise from one state to a later one, between the reactants and the products, among the path's states that it calculated. In r²SCAN+rVV10 it's from the adsorbed complex to the saddle.", "eV": {"r²SCAN+rVV10": 0.43, "HSE06-D3(BJ)": 0.63, "rev-vdW-DF2": 0.6, "RPBE": 0.84, "ωB97M-V": 0.49}, "agreement": "The slab's 4 methods with dispersion span 0.20 eV, or 47% of r²SCAN+rVV10's value.", "zero_point_term_to_add_eV": {"r²SCAN+rVV10": -0.01}}, {"quantity": "adsorption energy", "definition": "The energy of the adsorbed complex less that of the reactants apart. It's negative where the gas binds, before it reacts. Only places near the reacting sites were searched.", "eV": {"r²SCAN+rVV10": -0.48, "HSE06-D3(BJ)": -0.55, "rev-vdW-DF2": -0.36, "RPBE": 0.27, "ωB97M-V": -0.5}, "agreement": "The slab's 4 methods with dispersion agree on the sign, and span 0.19 eV, or 40% of r²SCAN+rVV10's value. RPBE, without dispersion, has the opposite sign to r²SCAN+rVV10.", "zero_point_term_to_add_eV": {"r²SCAN+rVV10": 0.03}}, {"quantity": "reaction energy", "definition": "The energy of the products apart less that of the reactants apart. It's negative where the step releases energy. The surface after was relaxed from this path's end, and may not be in its lowest form.", "eV": {"r²SCAN+rVV10": -0.87, "HSE06-D3(BJ)": -0.56, "rev-vdW-DF2": -0.25, "RPBE": 0.49, "ωB97M-V": -0.82}, "agreement": "The slab's 4 methods with dispersion agree on the sign, and span 0.62 eV, or 71% of r²SCAN+rVV10's value. RPBE, without dispersion, has the opposite sign to r²SCAN+rVV10.", "zero_point_term_to_add_eV": {"r²SCAN+rVV10": 0.02}}, {"quantity": "reaction energy before anything leaves", "definition": "The energy of the path's end less that of the reactants apart.", "eV": {"r²SCAN+rVV10": -1.22, "HSE06-D3(BJ)": -1.19, "rev-vdW-DF2": -0.85, "RPBE": 0.08, "ωB97M-V": -1.24}, "agreement": "The slab's 4 methods with dispersion agree on the sign, and span 0.39 eV, or 32% of r²SCAN+rVV10's value. RPBE, without dispersion, has the opposite sign to r²SCAN+rVV10.", "zero_point_term_to_add_eV": {"r²SCAN+rVV10": 0.04}}, {"quantity": "desorption energy of what leaves", "definition": "The energy of the products apart less that of the path's end. It includes the surface's relaxation afterwards, and no barrier to it was searched for.", "eV": {"r²SCAN+rVV10": 0.34, "HSE06-D3(BJ)": 0.63, "rev-vdW-DF2": 0.6, "RPBE": 0.41, "ωB97M-V": 0.42}, "agreement": "The slab's 4 methods with dispersion agree on the sign, and span 0.29 eV, or 85% of r²SCAN+rVV10's value. RPBE, without dispersion, has the same sign as r²SCAN+rVV10.", "zero_point_term_to_add_eV": {"r²SCAN+rVV10": -0.02}}, {"quantity": "energy of the deepest bound state that a separate search found", "definition": "From the reactants apart. The potential proposed it, and DFT relaxed it. The way into it wasn't calculated. In it the exchange is done, and the molecule that is to leave is still adsorbed. It has the bonds Pb22–Cl84 2.97, F72–Si82 1.64, Si82–H83 1.48, Si82–C85 1.84 and Si82–C89 1.85 Å.", "eV": {"r²SCAN+rVV10": -1.47, "HSE06-D3(BJ)": -1.26, "rev-vdW-DF2": -0.82, "RPBE": 0.43, "ωB97M-V": -1.44}, "agreement": "The slab's 4 methods with dispersion agree on the sign, and span 0.65 eV, or 44% of r²SCAN+rVV10's value. RPBE, without dispersion, has the opposite sign to r²SCAN+rVV10."}, {"quantity": "rise from that state", "definition": "The energy of the leaving gas and the surface after the step, less that state's. It is the leaving molecule's desorption (with any later settling of the surface), after the exchange, from the most strongly bound state that a separate search found. It matters only if the molecule reaches that state. The other values count from the path's own states.", "eV": {"r²SCAN+rVV10": 0.59, "HSE06-D3(BJ)": 0.7, "rev-vdW-DF2": 0.57, "RPBE": 0.06, "ωB97M-V": 0.62}, "agreement": "The slab's 4 methods with dispersion span 0.13 eV, or 22% of r²SCAN+rVV10's value."}], "rate_constants": {"about": "log₁₀ of rates in s⁻¹ over one saddle at one site, by harmonic transition-state theory. Each takes its method's energies, and r²SCAN+rVV10's quantum vibrations of the atoms that the zero-point terms cover, with those under 50 cm⁻¹ raised to that. The spread is that of the methods with dispersion. It isn't the whole error, since tunnelling, other paths, anharmonic motion and the other atoms' entropy are left out. None is given where a barrier is too low for the theory, or from a molecule that the method binds by under 3kT. They haven't been checked against measurements, and aren't rates of growth or etching.", "tables": [{"of": "From the gas over the saddle. It's for a free site and an ideal gas at 1 Torr, and holds while adsorbed molecules mostly desorb again. None is given where they would mostly fill the site.", "rates": [{"celsius": 150, "log10_per_second": {"r²SCAN+rVV10": -0.1, "HSE06-D3(BJ)": 1.0, "rev-vdW-DF2": -2.0, "RPBE": -10.7, "ωB97M-V": -0.6}, "spread_in_decades": 3.0}, {"celsius": 250, "log10_per_second": {"r²SCAN+rVV10": -0.1, "HSE06-D3(BJ)": 0.8, "rev-vdW-DF2": -1.6, "RPBE": -8.6, "ωB97M-V": -0.4}, "spread_in_decades": 2.4}, {"celsius": 350, "log10_per_second": {"r²SCAN+rVV10": 0.0, "HSE06-D3(BJ)": 0.8, "rev-vdW-DF2": -1.3, "RPBE": -7.2, "ωB97M-V": -0.3}, "spread_in_decades": 2.1}]}, {"of": "From the adsorbed complex over the saddle. The molecule can desorb instead, so this doesn't rank gases by how readily they react.", "rates": [{"celsius": 150, "log10_per_second": {"r²SCAN+rVV10": 6.6, "HSE06-D3(BJ)": 7.0, "rev-vdW-DF2": 6.1, "RPBE": null, "ωB97M-V": 6.0}, "spread_in_decades": 1.0}, {"celsius": 250, "log10_per_second": {"r²SCAN+rVV10": 7.6, "HSE06-D3(BJ)": 7.8, "rev-vdW-DF2": 7.2, "RPBE": null, "ωB97M-V": 7.0}, "spread_in_decades": 0.8}, {"celsius": 350, "log10_per_second": {"r²SCAN+rVV10": 8.2, "HSE06-D3(BJ)": 8.4, "rev-vdW-DF2": 7.9, "RPBE": null, "ωB97M-V": 7.8}, "spread_in_decades": 0.6}]}, {"of": "Backwards from the path's end over the saddle. The molecule can desorb instead, so this doesn't rank gases by how readily they react.", "rates": [{"celsius": 150, "log10_per_second": {"r²SCAN+rVV10": -2.2, "HSE06-D3(BJ)": -0.8, "rev-vdW-DF2": 0.2, "RPBE": 2.7, "ωB97M-V": -2.9}, "spread_in_decades": 3.1}, {"celsius": 250, "log10_per_second": {"r²SCAN+rVV10": 0.4, "HSE06-D3(BJ)": 1.6, "rev-vdW-DF2": 2.4, "RPBE": 4.4, "ωB97M-V": -0.1}, "spread_in_decades": 2.5}, {"celsius": 350, "log10_per_second": {"r²SCAN+rVV10": 2.2, "HSE06-D3(BJ)": 3.2, "rev-vdW-DF2": 3.8, "RPBE": 5.5, "ωB97M-V": 1.7}, "spread_in_decades": 2.1}]}]}, "states": {"about": "All of these are r²SCAN+rVV10's, unless a key names another method. An atom's number is its place in the cell, and a bonded neighbour is any atom within about 1.3 times the sum of the covalent radii, which at a saddle can be a mere contact. Energies count from the surface before the step, with any arriving gas far away. An imaginary wavenumber is from DFT's curvature along a direction that the optimiser's model gave, so its size is a lower limit. A slab's gap and edges are those of the whole thin slab at its k-points, surface states and underside included, so they aren't the material's own. Where a molecule has no bound empty level, its LUMO is a state of its box. The dipole is the whole cell's, and is positive where its positive end is on top.", "in_order": [{"state": "the surface before the step", "is": "a minimum", "lengths_Å": {"F72–Pb26": 2.5}, "bonded_neighbours_Å": {"Pb26": "F46 2.46, F64 2.48, F66 2.49, F72 2.50, F51 2.56, F37 2.57, F59 2.57", "F72": "Pb19 2.49, Pb20 2.49, Pb26 2.50"}, "bader_charges_e": {"Pb26": 1.61, "F72": -0.81}, "gap_eV": {"r²SCAN+rVV10": 4.77, "HSE06-D3(BJ)": 5.62}, "band_edges_from_the_vacuum_eV": {"r²SCAN+rVV10": {"highest_filled": -6.67, "lowest_empty": -1.9}, "HSE06-D3(BJ)": {"highest_filled": -7.21, "lowest_empty": -1.59}}, "dipole_e_Å": 0.03}, {"state": "the arriving gas", "is": "a molecule of SiC₂H₇Cl", "lengths_Å": {"Si82–Cl84": 2.07}, "bonded_neighbours_Å": {"Si82": "H83 1.48, C85 1.86, C89 1.86, Cl84 2.07", "Cl84": "Si82 2.07"}, "bader_charges_e": {"Si82": 2.92, "Cl84": -0.8}, "homo_lumo_gap_eV": {"r²SCAN+rVV10": 7.35, "HSE06-D3(BJ)": 7.63}}, {"state": "the adsorbed complex", "is": "a minimum off the path, the lowest that was found with the gas whole, which may lie at another site", "energy_eV": -0.48, "lengths_Å": {"Si82–Cl84": 2.09, "Cl84–Pb20": 3.38, "H83–Pb20": 2.89}, "bonded_neighbours_Å": {"Pb20": "F72 2.46, F52 2.52, F67 2.52, F70 2.52, F51 2.57, F63 2.57, F53 2.63", "Si82": "H83 1.47, C85 1.85, C89 1.85, Cl84 2.09", "H83": "Si82 1.47", "Cl84": "Si82 2.09"}, "bader_charges_e": {"Pb20": 1.6, "Si82": 2.92, "H83": -0.7, "Cl84": -0.79, "sum over the atoms from the gas": 0.02}, "gap_eV": {"r²SCAN+rVV10": 4.75, "HSE06-D3(BJ)": 5.62}, "dipole_e_Å": 0.17}, {"state": "the path's start", "is": "a minimum", "energy_eV": -0.38, "lengths_Å": {"Cl84–Pb26": 3.36, "Si82–F72": 3.08, "Si82–Cl84": 2.09, "F72–Pb26": 2.49}}, {"state": "the saddle", "is": "a saddle", "energy_eV": -0.05, "lengths_Å": {"Cl84–Pb26": 2.93, "Si82–F72": 1.81, "Si82–Cl84": 2.29, "F72–Pb26": 2.74}, "angles_deg": {"Si82–Cl84–Pb26": 98, "F72–Pb26–Cl84": 56, "Cl84–Si82–F72": 81, "Pb26–F72–Si82": 120}, "imaginary_wavenumber_per_cm": 72, "bonded_neighbours_Å": {"Pb26": "F66 2.41, F64 2.43, F37 2.49, F59 2.61, Cl84 2.93", "F72": "Si82 1.81", "Si82": "H83 1.53, F72 1.81, C85 1.87, C89 1.89, Cl84 2.29", "Cl84": "Si82 2.29, Pb26 2.93"}, "bader_charges_e": {"Pb26": 1.58, "F72": -0.89, "Si82": 2.96, "Cl84": -0.75}, "gap_eV": {"r²SCAN+rVV10": 4.21, "HSE06-D3(BJ)": 5.06}, "dipole_e_Å": -0.29}, {"state": "the path's end", "is": "a minimum", "energy_eV": -1.22, "lengths_Å": {"Cl84–Pb26": 2.99, "Si82–F72": 1.64, "Si82–Cl84": 4.17, "F72–Pb26": 3.01}, "bonded_neighbours_Å": {"Pb26": "F37 2.38, F66 2.41, F59 2.45, F46 2.48, F64 2.60, Cl84 2.99", "F72": "Si82 1.64", "Si82": "H83 1.49, F72 1.64, C89 1.84, C85 1.85", "Cl84": "Pb26 2.99, Pb22 3.04, Pb25 3.05"}, "bader_charges_e": {"Pb26": 1.56, "F72": -0.9, "Si82": 3.01, "Cl84": -0.73}, "gap_eV": {"r²SCAN+rVV10": 4.72, "HSE06-D3(BJ)": 5.6}, "dipole_e_Å": 0.22, "other_bonds_since_the_reactants": "Pb22–Cl84 and Pb25–Cl84 formed, and Pb19–F72 and Pb20–F72 parted"}, {"state": "the surface after the step", "is": "a minimum", "lengths_Å": {"Cl84–Pb26": 3.05}, "bonded_neighbours_Å": {"Pb26": "F37 2.36, F66 2.42, F46 2.45, F64 2.45, F59 2.50, F51 2.64, Cl84 3.05", "Cl84": "Pb22 2.94, Pb26 3.05"}, "bader_charges_e": {"Pb26": 1.55, "Cl84": -0.74}, "gap_eV": {"r²SCAN+rVV10": 4.45, "HSE06-D3(BJ)": 5.17}, "band_edges_from_the_vacuum_eV": {"r²SCAN+rVV10": {"highest_filled": -6.62, "lowest_empty": -2.17}, "HSE06-D3(BJ)": {"highest_filled": -7.12, "lowest_empty": -1.94}}, "dipole_e_Å": 0.06, "other_bonds_since_the_reactants": "Pb16–F66, Pb16–F69 and Pb22–Cl84 formed, and Pb22–F66, Pb23–F69 and Pb25–F59 parted"}, {"state": "the leaving gas", "is": "a molecule of SiC₂H₇F", "lengths_Å": {"Si82–F72": 1.61}, "bonded_neighbours_Å": {"F72": "Si82 1.61", "Si82": "H83 1.49, F72 1.61, C85 1.85, C89 1.85"}, "bader_charges_e": {"F72": -0.88, "Si82": 3.03}, "homo_lumo_gap_eV": {"r²SCAN+rVV10": 7.66, "HSE06-D3(BJ)": 8.0}}]}, "structures": {"about": "Positions in Å of the reacting groups and the atoms that hold them, with the vacuum along +z. The minima and saddles are r²SCAN+rVV10's. The slab is periodic in its plane, so two bonded atoms may be printed a cell apart.", "the path's start": "Pb19 6.25 3.59 13.36; Pb20 8.34 7.22 13.38; Pb22 0.00 7.22 13.39; Pb25 2.08 3.61 13.39; Pb26 4.17 7.22 13.41; F37 2.06 8.43 12.50; F46 4.16 7.22 10.90; F51 6.25 8.42 12.50; F59 4.16 4.80 12.49; F64 4.16 9.63 14.01; F66 2.08 6.02 14.05; F72 6.25 6.00 14.05; Si82 6.66 6.59 17.04; H83 7.53 7.31 16.09; Cl84 4.73 7.32 16.73; C85 6.68 4.75 16.82; H86 6.69 4.24 17.78; H87 5.79 4.42 16.27; H88 7.56 4.43 16.25; C89 7.13 7.09 18.77; H90 8.16 6.76 18.98; H91 7.09 8.17 18.90; H92 6.47 6.62 19.50", "the saddle": "Pb19 6.25 3.51 13.36; Pb20 8.42 7.27 13.40; Pb22 -0.01 7.22 13.38; Pb25 2.08 3.61 13.40; Pb26 4.08 7.25 13.46; F37 2.10 8.42 12.51; F46 4.15 7.22 10.76; F51 6.27 8.39 12.51; F59 4.22 4.82 12.51; F64 4.14 9.61 14.03; F66 2.06 6.03 13.94; F72 6.27 6.06 14.60; Si82 6.60 6.26 16.37; H83 7.91 6.88 15.84; Cl84 4.37 6.77 16.34; C85 6.76 4.42 16.68; H86 6.98 4.21 17.73; H87 5.83 3.91 16.43; H88 7.56 3.98 16.08; C89 6.73 7.13 18.04; H90 7.74 6.95 18.43; H91 6.60 8.21 17.93; H92 6.00 6.77 18.76", "the path's end": "Pb19 6.28 3.47 13.39; Pb20 8.45 7.28 13.35; Pb22 0.05 7.18 13.30; Pb25 2.04 3.68 13.28; Pb26 3.93 7.19 13.22; F37 2.12 8.57 12.51; F46 4.21 7.30 10.76; F51 6.26 8.37 12.51; F59 4.57 4.93 12.54; F64 4.16 9.65 14.05; F66 2.18 5.99 12.06; F72 6.08 6.12 15.03; Si82 5.98 6.32 16.66; H83 7.39 6.54 17.07; Cl84 2.07 6.01 15.24; C85 5.31 4.74 17.33; H86 5.20 4.79 18.42; H87 4.32 4.54 16.91; H88 5.96 3.90 17.10; C89 4.94 7.81 16.96; H90 5.02 8.12 18.01; H91 5.25 8.65 16.34; H92 3.89 7.60 16.75", "the deeper bound state": "Pb22 0.01 7.21 13.38; Pb26 4.09 7.27 13.25; F37 2.11 8.42 12.54; F46 4.16 7.44 10.79; F51 6.28 8.48 12.53; F59 5.63 5.64 12.19; F64 4.15 9.64 14.02; F66 2.68 5.66 12.09; F72 6.19 6.18 15.25; Si82 6.28 6.79 16.76; H83 6.14 5.61 17.65; Cl84 2.06 6.05 15.20; C85 4.88 7.98 16.96; H86 4.93 8.78 16.22; H87 3.92 7.48 16.84; H88 4.91 8.44 17.95; C89 7.96 7.56 16.92; H90 8.12 7.89 17.95; H91 8.75 6.85 16.68; H92 8.06 8.44 16.27"}, "notes_on_the_results": {"doubts": ["With a first anionic ligand this site rebuilds locally, which in three cases gained only 0.1 to 0.2 eV in r²SCAN+rVV10. The other methods probably differ mostly over that, and not over the exchange. The vacancy rebuilds likewise.", "By the surface after the step, Pb23–F69 parted too. The equation doesn't show that, and the energies include it."]}, "run_times": ["search for a molecule's low forms with the learned potential OrbMol-v2, 2 runs (11 atoms): 16 s each on 8 vCPUs (AMD EPYC).", "search for the step's paths with the learned potential PET-MAD and D3(BJ) (92 atoms): 5,402 s on 16 vCPUs (AMD EPYC).", "r²SCAN+rVV10 relaxation, with the learned potential PET-MAD choosing the steps, 11 runs (81 to 92 atoms): 27 to 156 s each on 16 vCPUs (AMD EPYC, Intel Xeon).", "r²SCAN+rVV10 single point, with a search for lower electronic states, 14 runs (81 to 92 atoms): 46 to 142 s each on 16 vCPUs (AMD EPYC, AMD EPYC 9755, Intel Xeon, Intel Xeon 6975P-C).", "r²SCAN+rVV10 relaxation of a molecule in the DFT code, with the learned potential PET-MAD choosing the steps, 3 runs (11 atoms): 23 to 90 s each on 8 vCPUs (AMD EPYC, Intel Xeon).", "r²SCAN+rVV10 single point of a molecule in the DFT code, with a search for lower electronic states, 5 runs (11 atoms): 29 to 49 s each on 8 vCPUs (AMD EPYC, AMD EPYC 9755).", "r²SCAN+rVV10 search for saddles and their ends in the DFT code, with the learned potential PET-MAD choosing the steps (92 atoms): 964 s on 16 vCPUs (AMD EPYC).", "rev-vdW-DF2 single point of a molecule in the DFT code, with a search for lower electronic states, 4 runs (11 atoms): 20 to 28 s each on 8 vCPUs (AMD EPYC).", "RPBE single point of a molecule in the DFT code, with a search for lower electronic states, 4 runs (11 atoms): 12 to 15 s each on 8 vCPUs (AMD EPYC).", "HSE06-D3(BJ) single point of a molecule in the DFT code, with a search for lower electronic states, 4 runs (11 atoms): 26 to 35 s each on 8 vCPUs (AMD EPYC).", "ωB97M-V single point of a molecule in the DFT code, with a search for lower electronic states, 2 runs (11 atoms): 77 to 90 s each on 8 vCPUs (AMD EPYC).", "rev-vdW-DF2 single point, with a search for lower electronic states, 4 runs (81 to 92 atoms): 28 to 78 s each on 16 vCPUs (AMD EPYC, Intel Xeon, Intel Xeon 6975P-C).", "RPBE single point, with a search for lower electronic states, 4 runs (81 to 92 atoms): 20 to 72 s each on 16 vCPUs (AMD EPYC, Intel Xeon, Intel Xeon 6975P-C).", "HSE06-D3(BJ) single point, with a search for lower electronic states, 3 runs (81 to 92 atoms): 13 to 16 s each on one H100.", "ωB97M-V single point, with a search for lower electronic states, 3 runs (81 to 92 atoms): 26 to 32 s each on one H100.", "rev-vdW-DF2 single points on 4 structures in the DFT code, with a search for lower electronic states (92 atoms): 232 s on 16 vCPUs (AMD EPYC).", "RPBE single points on 4 structures in the DFT code, with a search for lower electronic states (92 atoms): 101 s on 16 vCPUs (AMD EPYC).", "HSE06-D3(BJ) single points on 4 structures in the DFT code, with a search for lower electronic states (92 atoms): 54 s on one H100.", "ωB97M-V single points on 4 structures in the DFT code, with a search for lower electronic states (92 atoms): 125 s on one H100.", "r²SCAN+rVV10 force constants by finite differences in the DFT code, 5 runs (81 to 92 atoms): 214 to 920 s each on 16 vCPUs (AMD EPYC, Intel Xeon).", "r²SCAN+rVV10 force constants by finite differences in the DFT code, 2 runs (11 atoms): 236 to 246 s each on 8 vCPUs (AMD EPYC).", "search for bound states with the learned potential PET-MAD and D3(BJ) (92 atoms): 243 s on 16 vCPUs (AMD EPYC).", "HSE06-D3(BJ) single point, with a search for lower electronic states (81 atoms): 15 s on one H200.", "ωB97M-V single point, with a search for lower electronic states (81 atoms): 24 s on one H200.", "search for low forms with the learned potential PET-MAD and D3(BJ) (81 atoms): 957 s on 16 vCPUs (AMD EPYC).", "r²SCAN+rVV10 relaxation of a molecule in the DFT code, with the learned potential OrbMol-v2 choosing the steps, 2 runs (11 atoms): 19 to 21 s each on 16 vCPUs (AMD EPYC).", "a run of the DFT code that needed more memory, 2 runs (11 atoms): 24 to 42 s each on 8 vCPUs (AMD EPYC).", "ωB97M-V single point of a molecule in the DFT code, with a search for lower electronic states (11 atoms): 19 s on one H100.", "ωB97M-V single point of a molecule in the DFT code, with a search for lower electronic states (11 atoms): 17 s on one H200."]}